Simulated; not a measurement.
{"material": "amorphous Ta₀.₉Nb₀.₁O₂.₁₄N₀.₂₄ on monolayer WSe₂", "family": "amorphous insulators on monolayer channels", "design": {"channel": "WSe2", "host": "Ta", "guest": "Nb", "share": 0.1, "nitrogen": 0.1}, "what": "one periodic stack of amorphous Ta₀.₉Nb₀.₁O₂.₁₄N₀.₂₄ and monolayer WSe₂, with two interfaces", "formula": "Nb4Ta31W12H8N9O78Se24", "method": "A stack is periodic, with one perfect trigonal prismatic sheet of 12 formula units between the two faces of a film of the insulator. The film was melted and quenched alone by the learned potential PET-MAD, with every mass set to 25 u, and four hydrogens on each face, which extra anions balance (two H₂O in an oxide). Restraints kept it within 21 Å, the anions apart, and each hydrogen on an anion near its face. That potential, with D3's dispersion, laid the sheet on the film and set the stack's height. Then r²SCAN+rVV10 relaxed its atoms for up to about eight steps at Γ, and r²SCAN at one other k-point lined up the sheet and the film's middle by the potentials at their atoms. The insulator's edges are medians over 6 cells of the glass alone, which PET-MAD quenched and r²SCAN relaxed. They are from PBE0 with 1/ε∞ of exact exchange, in one snapshot of PET-MAD's zero-point and 300 K vibrations. The sheet is cut from the 2H crystal, as r²SCAN+rVV10 relaxes that. Its edges are the free sheet's in HSE06, each moved as spin–orbit coupling moves r²SCAN's. The code is our DFT code, but for the crystal, the spin–orbit shifts and the glass's ε∞, which are VASP's.", "check_against_measurements": {"summary": "This method failed its check, against 20 barriers for holes by photoemission on MoS₂ and WS₂ of one or more layers. A change of insulator was 1.31 eV off (root mean square), where 0.5 was allowed and predicting no change gives 1.28. The values were 1.0 eV off, and the worst, one each of TiO₂ and ZnO, 2.5 eV. Three changes of channel on silica were 0.95 eV off, against 0.57. Six conduction edges by internal photoemission were from 0.4 eV too low to 1.4 eV too high. These figures are from before hydrogen was tethered to the anions in the melt. The channel's gap, which the barrier for electrons subtracts, is unchecked, as are the density, the permittivity and the bonds.", "properties": {}}, "caveats": ["The barriers rest on the dipoles of the film's faces, which the potential and the assumed amount of hydrogen set, and the standard errors leave that out. The potential feels no long-range field, and nothing keeps a film unpolarised. So a stack's barriers are for the film's middle, between faces whose own can differ by 2 eV. An insulator that is grown on a sheet may meet it quite differently, and its screening of the sheet's gap isn't included.", "A stack has a gap if r²SCAN gives it over 0.3 eV at its one k-point. The others are averaged in, and the mean is unsound if they are the majority.", "By our own rule, a cell is partly crystallised if its cations' strongest Bragg peak is over half a perfect crystal's. Glassy ones have 0.15 to 0.4 of it, and some lie between.", "The hybrid's gaps of these glasses can miss those of real films by about 2 eV either way. Silica's is 9.9 eV against a measured 8.9 (Afanas'ev and Stesmans, 2000).", "The quick quench leaves defects in some films, such as molecules of water, or silicon with under four anions."], "this_stack": {"electron_barrier_ev": 0.677, "hole_barrier_ev": 2.137, "r2scan_gap_at_one_k_point_ev": 1.408}, "mean_of_all_stacks": {"electron_barrier_ev": 0.077, "hole_barrier_ev": 2.743, "percent_with_a_gap": 87.5}, "partly_crystallised": false, "strongest_bragg_peak_of_the_cations": 0.224, "closest_pair_across_without_hydrogen": {"atoms": "Se–O", "angstrom": 2.94}, "hydrogens_on_no_anion": 0, "oxygens_with_two_or_more_hydrogens": 0, "quench_ps": 14.1, "structure_from_learned_potential": {"lattice_angstrom": [[11.424, 0.0, 0.0], [-5.712, 9.894, 0.0], [0.0, 0.0, 27.275]], "sites_fractional": [["W", 0.1616, 0.6523, 0.0623], ["Se", 0.8285, 0.3188, 0.0019], ["Se", 0.8292, 0.3198, 0.1238], ["W", 0.3301, 0.9861, 0.0627], ["Se", 0.9948, 0.6507, 0.001], ["Se", 0.9955, 0.6532, 0.1234], ["W", 0.1615, 0.1533, 0.0622], ["Se", 0.8266, 0.8184, 0.0012], ["Se", 0.8297, 0.8196, 0.1237], ["W", 0.3293, 0.4855, 0.0627], ["Se", 0.9945, 0.1524, 0.0015], ["Se", 0.9958, 0.1521, 0.1237], ["W", 0.4961, 0.8195, 0.0631], ["Se", 0.1625, 0.4854, 0.0019], ["Se", 0.1624, 0.4861, 0.123], ["W", 0.4959, 0.3191, 0.0632], ["Se", 0.1618, 0.9853, 0.002], ["Se", 0.159, 0.9828, 0.1212], ["W", 0.6631, 0.6523, 0.0633], ["Se", 0.3301, 0.3199, 0.0018], ["Se", 0.3276, 0.3179, 0.1234], ["W", 0.8282, 0.9854, 0.0628], ["Se", 0.4973, 0.6526, 0.0028], ["Se", 0.4952, 0.6519, 0.124], ["W", 0.6621, 0.1524, 0.0632], ["Se", 0.3296, 0.8197, 0.0021], ["Se", 0.3279, 0.8188, 0.1237], ["W", 0.8287, 0.4859, 0.0628], ["Se", 0.4963, 0.153, 0.002], ["Se", 0.4945, 0.1521, 0.1242], ["W", 0.992, 0.816, 0.0617], ["Se", 0.662, 0.4855, 0.0019], ["Se", 0.6625, 0.4855, 0.1242], ["W", 0.9951, 0.3187, 0.0627], ["Se", 0.6618, 0.9857, 0.002], ["Se", 0.6623, 0.9857, 0.1242], ["O", 0.9955, 0.8658, 0.2294], ["O", 0.3034, 0.7156, 0.8198], ["O", 0.909, 0.2903, 0.7503], ["Ta", 0.9017, 0.801, 0.5268], ["O", 0.7312, 0.4723, 0.855], ["Ta", 0.6294, 0.6608, 0.6203], ["Ta", 0.0385, 0.876, 0.2919], ["O", 0.2773, 0.4734, 0.3461], ["O", 0.1834, 0.8297, 0.4043], ["Ta", 0.306, 0.0514, 0.6309], ["O", 0.74, 0.083, 0.4525], ["O", 0.6673, 0.0714, 0.5743], ["O", 0.2545, 0.3049, 0.7742], ["O", 0.8886, 0.795, 0.3346], ["N", 0.9475, 0.5812, 0.6125], ["Ta", 0.8689, 0.0354, 0.4438], ["O", 0.9512, 0.9597, 0.5666], ["Ta", 0.1108, 0.6793, 0.6515], ["O", 0.9215, 0.1593, 0.6176], ["O", 0.4504, 0.6032, 0.6039], ["Ta", 0.2586, 0.5264, 0.6284], ["O", 0.7971, 0.9345, 0.3861], ["O", 0.2042, 0.9002, 0.8896], ["Ta", 0.1532, 0.1349, 0.7331], ["O", 0.9236, 0.9221, 0.866], ["O", 0.7338, 0.6929, 0.5626], ["O", 0.2139, 0.3013, 0.2712], ["Ta", 0.0652, 0.1563, 0.5707], ["O", 0.4802, 0.2022, 0.6151], ["O", 0.187, 0.1086, 0.6021], ["O", 0.0906, 0.8558, 0.5275], ["Ta", 0.5807, 0.4314, 0.2847], ["O", 0.0372, 0.4059, 0.4797], ["O", 0.3157, 0.4566, 0.6841], ["Ta", 0.1288, 0.315, 0.4704], ["N", 0.2797, 0.6885, 0.6828], ["O", 0.6034, 0.3011, 0.3969], ["Ta", 0.7693, 0.8799, 0.8284], ["O", 0.3356, 0.8745, 0.4922], ["O", 0.6556, 0.6257, 0.2927], ["Ta", 0.7208, 0.1193, 0.7581], ["Nb", 0.6499, 0.1923, 0.432], ["Ta", 0.458, 0.526, 0.7284], ["N", 0.2998, 0.7082, 0.3697], ["O", 0.444, 0.6094, 0.7828], ["Nb", 0.7824, 0.1124, 0.3058], ["Ta", 0.3043, 0.2009, 0.2746], ["O", 0.5903, 0.6647, 0.6923], ["O", 0.8046, 0.5626, 0.7636], ["O", 0.4821, 0.3112, 0.8323], ["O", 0.5403, 0.9085, 0.6488], ["O", 0.2904, 0.4584, 0.4429], ["O", 0.1165, 0.456, 0.2427], ["Nb", 0.7165, 0.7843, 0.3339], ["O", 0.0319, 0.7989, 0.8139], ["Ta", 0.1144, 0.9738, 0.8549], ["Ta", 0.9449, 0.2833, 0.6839], ["O", 0.7268, 0.1898, 0.3616], ["Ta", 0.6549, 0.4045, 0.7913], ["O", 0.802, 0.3303, 0.6642], ["N", 0.447, 0.3182, 0.3277], ["O", 0.7231, 0.9148, 0.2927], ["O", 0.166, 0.3617, 0.5981], ["O", 0.1176, 0.7659, 0.3018], ["Ta", 0.3595, 0.8644, 0.4224], ["Ta", 0.3835, 0.6079, 0.397], ["O", 0.5397, 0.1528, 0.4945], ["O", 0.2247, 0.6583, 0.5912], ["O", 0.8603, 0.8776, 0.4746], ["O", 0.8735, 0.6288, 0.4982], ["Ta", 0.5579, 0.1468, 0.5605], ["O", 0.0597, 0.4992, 0.3311], ["N", 0.763, 0.0932, 0.6939], ["O", 0.2581, 0.1082, 0.2122], ["Ta", 0.939, 0.7561, 0.756], ["O", 0.0314, 0.7146, 0.7092], ["N", 0.4806, 0.0376, 0.3981], ["O", 0.4423, 0.7534, 0.4428], ["Ta", 0.9438, 0.521, 0.4722], ["O", 0.341, 0.4536, 0.8632], ["O", 0.2096, 0.078, 0.8011], ["O", 0.5698, 0.0414, 0.3014], ["O", 0.7956, 0.0446, 0.8057], ["O", 0.0718, 0.4638, 0.663], ["Nb", 0.4153, 0.8663, 0.7006], ["Ta", 0.1205, 0.6723, 0.3588], ["O", 0.7395, 0.854, 0.6301], ["O", 0.6031, 0.7814, 0.8591], ["N", 0.804, 0.1842, 0.2474], ["O", 0.5615, 0.6735, 0.3738], ["O", 0.9788, 0.5773, 0.4085], ["O", 0.016, 0.9446, 0.7342], ["O", 0.5496, 0.9612, 0.7574], ["O", 0.1644, 0.8442, 0.6168], ["Ta", 0.4043, 0.6506, 0.8545], ["Ta", 0.3128, 0.2915, 0.8375], ["Ta", 0.7744, 0.4418, 0.6217], ["O", 0.6698, 0.3326, 0.2939], ["Ta", 0.5353, 0.1802, 0.3372], ["Ta", 0.2132, 0.7968, 0.5435], ["O", 0.3752, 0.082, 0.2997], ["O", 0.2061, 0.2633, 0.5216], ["O", 0.9733, 0.2153, 0.3256], ["Ta", 0.727, 0.0097, 0.6298], ["O", 0.6639, 0.5198, 0.6396], ["O", 0.7062, 0.3353, 0.5654], ["O", 0.4653, 0.3495, 0.2324], ["N", 0.187, 0.1531, 0.8869], ["O", 0.5369, 0.4198, 0.7453], ["O", 0.2789, 0.1574, 0.69], ["O", 0.0385, 0.1822, 0.4205], ["O", 0.6648, 0.2524, 0.7744], ["O", 0.1371, 0.0583, 0.3061], ["O", 0.7876, 0.3509, 0.4677], ["O", 0.3576, 0.6738, 0.913], ["O", 0.9627, 0.1432, 0.5097], ["O", 0.1104, 0.6409, 0.5071], ["O", 0.3768, 0.9855, 0.5746], ["O", 0.7785, 0.7791, 0.7788], ["Ta", 0.1226, 0.3814, 0.3055], ["O", 0.0587, 0.2046, 0.7015], ["N", 0.3394, 0.9685, 0.6881], ["H", 0.1685, 0.0282, 0.2111], ["H", 0.5192, 0.0075, 0.2715], ["H", 0.1511, 0.4277, 0.2159], ["H", 0.8151, 0.2378, 0.2164], ["H", 0.2509, 0.9214, 0.9208], ["H", 0.2583, 0.7521, 0.8392], ["H", 0.8244, 0.5417, 0.8584], ["H", 0.1696, 0.1796, 0.9206]]}, "structure_after_r2scan": {"lattice_angstrom": [[11.424, 0.0, 0.0], [-5.712, 9.894, 0.0], [0.0, 0.0, 27.275]], "sites_fractional": [["W", 0.0889, 0.6545, 0.0597], ["Se", 0.7569, 0.3217, 0.9981], ["Se", 0.7565, 0.3221, 0.1207], ["W", 0.2569, 0.9895, 0.0596], ["Se", 0.9231, 0.6545, 0.9978], ["Se", 0.9225, 0.6552, 0.1208], ["W", 0.0893, 0.1552, 0.0592], ["Se", 0.7541, 0.8203, 0.9981], ["Se", 0.7563, 0.8212, 0.1209], ["W", 0.2566, 0.489, 0.06], ["Se", 0.9226, 0.1552, 0.998], ["Se", 0.9233, 0.1546, 0.1209], ["W", 0.4242, 0.8214, 0.06], ["Se", 0.0899, 0.4882, 0.9984], ["Se", 0.089, 0.4882, 0.121], ["W", 0.4235, 0.3214, 0.0599], ["Se", 0.0888, 0.9875, 0.9981], ["Se", 0.0873, 0.9872, 0.1198], ["W", 0.5888, 0.6545, 0.0598], ["Se", 0.2577, 0.3237, 0.999], ["Se", 0.2557, 0.3204, 0.1212], ["W", 0.7566, 0.9881, 0.0595], ["Se", 0.4228, 0.6545, 0.9984], ["Se", 0.4231, 0.6549, 0.1216], ["W", 0.5901, 0.155, 0.0593], ["Se", 0.2573, 0.8208, 0.9994], ["Se", 0.2563, 0.8222, 0.1209], ["W", 0.7567, 0.4886, 0.0592], ["Se", 0.4238, 0.1556, 0.9982], ["Se", 0.4243, 0.1552, 0.1208], ["W", 0.9213, 0.8202, 0.059], ["Se", 0.5893, 0.4884, 0.9984], ["Se", 0.5904, 0.4885, 0.1209], ["W", 0.9232, 0.3215, 0.0596], ["Se", 0.59, 0.9879, 0.9983], ["Se", 0.5906, 0.9888, 0.121], ["O", 0.0021, 0.8526, 0.2329], ["O", 0.3518, 0.7688, 0.7901], ["O", 0.9467, 0.3011, 0.751], ["Ta", 0.9198, 0.7936, 0.5247], ["O", 0.7368, 0.4973, 0.8631], ["Ta", 0.6483, 0.6546, 0.619], ["Ta", 0.0525, 0.8636, 0.2942], ["O", 0.2936, 0.4621, 0.3477], ["O", 0.2034, 0.8221, 0.4039], ["Ta", 0.3194, 0.0411, 0.6316], ["O", 0.7592, 0.0778, 0.4538], ["O", 0.6789, 0.0553, 0.5827], ["O", 0.3008, 0.3258, 0.7673], ["O", 0.9029, 0.7846, 0.3383], ["N", 0.9752, 0.5879, 0.6216], ["Ta", 0.8853, 0.0279, 0.4419], ["O", 0.9725, 0.9517, 0.5669], ["Ta", 0.1512, 0.6977, 0.6568], ["O", 0.9399, 0.1521, 0.6208], ["O", 0.4722, 0.6042, 0.6011], ["Ta", 0.2786, 0.5239, 0.6267], ["O", 0.813, 0.9352, 0.384], ["O", 0.2519, 0.9659, 0.8972], ["Ta", 0.1841, 0.1394, 0.7321], ["O", 0.9412, 0.9277, 0.8727], ["O", 0.7537, 0.6908, 0.5615], ["O", 0.2305, 0.286, 0.2736], ["Ta", 0.0727, 0.1445, 0.5715], ["O", 0.4994, 0.1899, 0.6192], ["O", 0.2074, 0.1033, 0.6062], ["O", 0.1101, 0.8535, 0.5234], ["Ta", 0.5956, 0.4194, 0.2828], ["O", 0.0551, 0.3965, 0.4821], ["O", 0.3428, 0.4452, 0.6768], ["Ta", 0.1497, 0.3064, 0.4733], ["N", 0.3044, 0.6737, 0.686], ["O", 0.6097, 0.287, 0.3986], ["Ta", 0.7891, 0.8893, 0.8337], ["O", 0.353, 0.8679, 0.4928], ["O", 0.6709, 0.616, 0.2912], ["Ta", 0.7571, 0.1387, 0.7632], ["Nb", 0.667, 0.1838, 0.4333], ["Ta", 0.4709, 0.514, 0.7261], ["N", 0.3206, 0.6994, 0.3694], ["O", 0.4528, 0.6258, 0.7695], ["Nb", 0.8021, 0.1047, 0.3089], ["Ta", 0.3214, 0.1851, 0.274], ["O", 0.6088, 0.6502, 0.6908], ["O", 0.8336, 0.5805, 0.7731], ["O", 0.5, 0.3217, 0.8357], ["O", 0.5636, 0.9035, 0.6645], ["O", 0.3087, 0.4486, 0.4447], ["O", 0.1312, 0.4369, 0.2424], ["Nb", 0.7325, 0.7736, 0.3317], ["O", 0.0682, 0.8268, 0.8164], ["Ta", 0.1343, 0.9965, 0.8604], ["Ta", 0.9718, 0.2845, 0.6842], ["O", 0.7468, 0.1886, 0.364], ["Ta", 0.6818, 0.4202, 0.7986], ["O", 0.8262, 0.33, 0.6686], ["N", 0.4654, 0.3098, 0.327], ["O", 0.7461, 0.9084, 0.2915], ["O", 0.1813, 0.3644, 0.5944], ["O", 0.1346, 0.7557, 0.3021], ["Ta", 0.3762, 0.8531, 0.423], ["Ta", 0.4018, 0.5975, 0.398], ["O", 0.5649, 0.143, 0.4983], ["O", 0.2528, 0.6702, 0.5955], ["O", 0.8776, 0.8719, 0.4732], ["O", 0.8941, 0.622, 0.4991], ["Ta", 0.5823, 0.1418, 0.5646], ["O", 0.0786, 0.4904, 0.3304], ["N", 0.7981, 0.0948, 0.7004], ["O", 0.2673, 0.088, 0.212], ["Ta", 0.9698, 0.7689, 0.7592], ["O", 0.0609, 0.7166, 0.7164], ["N", 0.5006, 0.0278, 0.3998], ["O", 0.4552, 0.7392, 0.4449], ["Ta", 0.9643, 0.5102, 0.4744], ["O", 0.3687, 0.485, 0.8521], ["O", 0.2226, 0.0983, 0.8032], ["O", 0.5918, 0.0333, 0.3044], ["O", 0.8196, 0.0553, 0.8113], ["O", 0.0991, 0.4637, 0.6633], ["Nb", 0.4219, 0.846, 0.7139], ["Ta", 0.1404, 0.6618, 0.3586], ["O", 0.759, 0.8468, 0.6326], ["O", 0.6087, 0.7872, 0.8556], ["N", 0.8318, 0.1841, 0.2519], ["O", 0.5805, 0.6697, 0.3737], ["O", 0.0062, 0.5677, 0.4111], ["O", 0.0441, 0.9519, 0.7327], ["O", 0.5803, 0.9983, 0.7593], ["O", 0.1747, 0.8447, 0.6135], ["Ta", 0.4179, 0.6751, 0.8388], ["Ta", 0.3355, 0.3129, 0.835], ["Ta", 0.8027, 0.4429, 0.6249], ["O", 0.6867, 0.3226, 0.293], ["Ta", 0.5554, 0.1757, 0.3379], ["Ta", 0.2304, 0.7953, 0.5439], ["O", 0.3967, 0.0722, 0.2999], ["O", 0.2211, 0.2472, 0.524], ["O", 0.9923, 0.207, 0.3307], ["Ta", 0.7403, 0.9986, 0.6384], ["O", 0.6818, 0.5118, 0.6373], ["O", 0.7367, 0.3268, 0.5698], ["O", 0.4796, 0.3302, 0.2312], ["N", 0.1954, 0.1851, 0.8822], ["O", 0.5712, 0.4307, 0.7488], ["O", 0.3135, 0.1451, 0.694], ["O", 0.0605, 0.1727, 0.4238], ["O", 0.7142, 0.2796, 0.786], ["O", 0.1574, 0.0456, 0.3078], ["O", 0.8025, 0.3461, 0.468], ["O", 0.322, 0.691, 0.8855], ["O", 0.9759, 0.1384, 0.5133], ["O", 0.1245, 0.6302, 0.5131], ["O", 0.3952, 0.9792, 0.5765], ["O", 0.8125, 0.8023, 0.7831], ["Ta", 0.1399, 0.3678, 0.3064], ["O", 0.0951, 0.2128, 0.7], ["N", 0.3224, 0.918, 0.6887], ["H", 0.1748, 0.0131, 0.2103], ["H", 0.5327, 0.9898, 0.2769], ["H", 0.1615, 0.4043, 0.2155], ["H", 0.8459, 0.2515, 0.2252], ["H", 0.2467, 0.901, 0.9221], ["H", 0.2929, 0.7955, 0.8065], ["H", 0.8299, 0.5627, 0.8697], ["H", 0.191, 0.2135, 0.9173]]}, "definitions": "The barrier for holes is the channel's valence edge less the insulator's, and that for electrons is the insulator's conduction edge less the channel's. By our own rule, the glass's valence edge passes over one filled level for every 20 anions, which in oxides usually puts it 0.2 to 0.7 eV under the highest, and with nitrogen can put it further. Its conduction edge passes over up to as many empty levels that are spread over fewer than ten atoms.", "run_times": ["r²SCAN and HSE06 on the channel in our DFT code, 2 runs (3 to 12 atoms): 24 to 45 s each on 16 vCPUs (AMD EPYC, Intel Xeon).", "melt, quench and vibrations of the glass with PET-MAD, 6 runs (98 atoms): 1,876 to 2,404 s each on 4 vCPUs (AMD EPYC).", "r²SCAN relaxation of the glass in our DFT code, 6 runs (98 atoms): 237 to 510 s each on 16 vCPUs (AMD EPYC, Intel Xeon).", "levels of the glass in our DFT code, once with HSE06 and twice with dielectric-dependent PBE0, 6 runs (98 atoms): 251 to 741 s each on 16 vCPUs (AMD EPYC, Intel Xeon).", "melt and quench of the film with PET-MAD, 16 runs (130 atoms): 997 to 2,521 s each on 4 vCPUs (AMD EPYC, Intel Xeon).", "relaxation of the sheet on the film with PET-MAD and D3, 16 runs (166 atoms): 310 to 931 s each on 4 vCPUs (AMD EPYC, Intel Xeon).", "r²SCAN+rVV10 relaxation of the stack in our DFT code, 16 runs (166 atoms): 125 to 437 s each on 16 vCPUs (AMD EPYC, Intel Xeon)."]}